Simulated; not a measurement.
{"formula": "RbBiZnS3", "space_group": "P2_1/m", "property": "band gap", "method": {"name": "HSE06, without phonons or spin–orbit coupling, but for the values that name the coupling", "program": "dft", "known_error": "In our tests on 56 compounds of Tl, Pb or Bi, HSE06 without spin–orbit coupling missed the measured gap by 0.5 eV on average, and was usually too wide."}, "notes": ["HSE06's band edges were sought on its k-mesh, at points where the ground state's bands lie at or near their edges, and where its own levels pointed to a narrower gap. So a place that symmetry doesn't fix is usually taken from those bands, and is only rough.", "The change that spin–orbit coupling makes to the gap is from HSE06 made self-consistent with it.", "In our tests on 16 gaps under 4 eV, HSE06 with the coupling was 0.2 eV narrower than measured on average, and it can be 1 eV narrower in an ionic crystal.", "Coordinates of k are in the reciprocal axes of the conventional cell."], "structure": {"cell": {"a": 9.222, "b": 4.018, "c": 9.409, "beta": 105.1}, "sites": [["Rb", "2e", 0.1822, 0.25, 0.2271], ["Bi", "2e", 0.6572, 0.25, 0.1397], ["Zn", "2e", 0.0871, 0.25, 0.6056], ["S", "2e", 0.1316, 0.25, 0.8596], ["S", "2e", 0.5624, 0.25, 0.8531], ["S", "2e", 0.8244, 0.25, 0.4817]], "relaxed_in": "r²SCAN+rVV10", "starting_structure": "a calculated one from the Alexandria database"}, "values": {"band_gap_eV": 2.73, "gap_type": "indirect", "valence_top_at": "near k = (0, 0.17, 0.5)", "conduction_bottom_at": "zone-boundary point k = (0.5, 0, −0.5)", "least_direct_gap_eV": 2.99, "least_direct_gap_at": "zone-boundary point k = (0.5, 0, 0)", "band_gap_with_spin_orbit_eV": 2.08, "least_direct_gap_with_spin_orbit_eV": 2.25}, "ground_state": {"method": "r²SCAN+rVV10", "program": "dft", "energy_above_hull_meV_per_atom": 37, "band_gap_eV": 2.29, "band_gap_with_spin_orbit_eV": 1.67, "magnetic_order": "none"}, "run_times": {"this_property": ["HSE06 single point with band energies, 2 runs (12 atoms): 16 s (12 k-points, bands at 3 k-points) and 41 s (30 k-points, bands at 9 k-points) on 16 vCPUs (Intel Xeon).", "HSE06+SOC single point with band energies (12 atoms, 12 k-points, bands at 3 k-points): 57 s on 16 vCPUs (Intel Xeon).", "Together these used 30 vCPU-minutes."]}}